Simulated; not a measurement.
{"property": "how strain changes a hop's barrier", "host": "fcc Ir", "formula": "Ir", "defect": "an interstitial B", "symbol": "B_i", "method": "Plane-wave PAW DFT, in a supercell of 108 sites with 4×4×4 k-points, Methfessel–Paxton smearing of 0.2 eV and the defect's own symmetry, at 0 K and without vibrations, dispersion or spin–orbit coupling. The starts are the lowest form and the highest saddle of the lowest path for long-range travel that a search with elastic bands had found in r²SCAN, without strain and with an older build. PBEsol relaxed the atoms to 0.005 eV/Å without strain, and to 0.01 at each strain of the series. The saddle, to twice those forces, came from a minimum-mode search on 2×2×2 k-points that tested its curvature and order once but not its ends, and was mostly followed by relaxations across that mode and our own Newton steps along it. r²SCAN and RPBE each moved the atoms again, without strain. Each method has its own lattice and elastic constants, and its cutoff's middle is 390 eV in PBEsol, 570 eV in r²SCAN and 390 eV in RPBE. Each relaxed cell was searched for lower electronic states of that symmetry. A strained one starts from the unstrained structure and magnetic order, so another form may come lower under strain. Dipoles come from the stress less the perfect supercell's, averaged over the defect's own symmetry.", "known_error": "This kind missed its check against measurements. The main methods missed five measured migration volumes, all small and four of them in metals, by 93% of their mean size on average, and one in its sign. PBEsol came within 15% on average of ten activation volumes of diffusion in Cu, Ag, Au and Al, but those are mostly the vacancy's formation. Five interstitials' anisotropies at rest in bcc metals came within 4% on average, though four were measured only as one range. No compound or saddle's anisotropy was checked. The k-mesh suits the barrier and the migration volume, in which its error mostly cancels, but is coarse for each state's own relaxation volume and dipole. ", "definitions": "Strain and stress are positive in tension. The conventional cell's a lies along x and its b in the plane of x and y, and tensors are listed as xx, yy, zz, yz, xz and xy. The elastic dipole is minus the formation energy's slope in the strain, with the atoms' chemical potentials fixed. The relaxation volume is that energy's slope in the pressure, where 1 Å³ is 6.24 meV/GPa. It's the crystal's change of volume at a fixed number of sites. An atom's listed neighbours are only its nearest, and may leave out bonds that are over about a tenth longer. The barrier is the saddle's energy over the lowest form's, which needn't lie beside it, and leaves out the defect's formation. The migration dipole is the saddle's less the mean over the lowest form's orientations, and a positive migration volume means that pressure raises the barrier. Under biaxial strain the crystal is a film on the named plane with a free face, and under uniaxial stress a bar along the named direction with free sides, both by linear elasticity. Slopes are for the printed orientation under each equivalent plane or direction. The series takes at each sign the one that lowers the energy most, as if the defect could turn, and does so for the form and the saddle separately, so it gives the easiest copy of this hop, which needn't be enough for long-range travel. The barrier's slopes hold only while a strain splits the lowest form's orientations by less than kT.", "notes": ["The series has no value for the saddle at a biaxial strain of +1% and a biaxial strain of +2%, since its run didn't finish."], "host_crystal": {"space_group": "Fm-3m", "a_b_c_Å": {"PBEsol": [3.83, 3.83, 3.83], "r²SCAN": [3.845, 3.845, 3.845], "RPBE": [3.886, 3.886, 3.886]}, "volume_per_atom_Å3": {"PBEsol": 14.05, "r²SCAN": 14.21, "RPBE": 14.67}, "bulk_modulus_GPa": {"PBEsol": 387, "r²SCAN": 378, "RPBE": 332}, "elastic_constants_in_PBEsol_GPa": {"C11": 649, "C12": 257, "C44": 286}}, "lowest_form": {"structure_in_PBEsol": {"point_group_within_0.04_Å": "m-3m", "in_words": "One B lies between the sites, with 6 Ir at 2.05 Å.", "nearest_atoms_Å": ["B 0.00 0.00 0.00", "Ir -2.05 0.00 0.00", "Ir 0.00 2.05 0.00", "Ir 0.00 0.00 2.05", "Ir 0.00 0.00 -2.05", "Ir 0.00 -2.05 0.00", "Ir 2.05 0.00 0.00"]}, "Bader_charges_and_volumes_in_PBEsol": "B +0.39 e and 4.5 Å³", "elastic_dipole_eV": {"PBEsol": [20.7, 20.7, 20.7, 0.0, 0.0, 0.0], "r²SCAN": [20.4, 20.4, 20.4, 0.0, 0.0, 0.0], "RPBE": [18.7, 18.7, 18.7, 0.0, 0.0, 0.0]}, "relaxation_volume_Å3": {"PBEsol": 8.6, "r²SCAN": 8.7, "RPBE": 9.0}}, "saddle": {"structure_in_PBEsol": {"point_group_within_0.04_Å": "3m", "in_words": "One B lies between the sites, with 3 Ir at 1.89 Å and 1 Ir at 2.09 Å. The host's other largest moves are Ir by 0.31 Å, Ir by 0.31 Å and Ir by 0.31 Å.", "nearest_atoms_Å": ["B 0.00 0.00 0.00", "Ir -1.41 0.89 0.89", "Ir 0.89 0.89 -1.41", "Ir 0.89 -1.41 0.89", "Ir -1.21 -1.21 -1.21"]}, "Bader_charges_and_volumes_in_PBEsol": "B +0.95 e and 4.0 Å³", "elastic_dipole_eV": {"PBEsol": [28.0, 28.0, 28.0, -7.1, -7.1, -7.1], "r²SCAN": [27.8, 27.8, 27.8, -7.1, -7.1, -7.1], "RPBE": [25.5, 25.5, 25.5, -6.5, -6.5, -6.5]}, "relaxation_volume_Å3": {"PBEsol": 11.6, "r²SCAN": 11.8, "RPBE": 12.3}}, "hop": {"largest_moves_between_its_ends": "B by (-1.0, -0.9, -0.9) Å", "barrier_eV": {"PBEsol": 2.44, "r²SCAN": 2.35, "RPBE": 2.22}, "migration_dipole_eV": {"PBEsol": [7.3, 7.3, 7.3, -7.1, -7.1, -7.1], "r²SCAN": [7.4, 7.4, 7.4, -7.1, -7.1, -7.1], "RPBE": [6.8, 6.8, 6.8, -6.5, -6.5, -6.5]}, "migration_volume_Å3": {"PBEsol": 3.0, "r²SCAN": 3.1, "RPBE": 3.3}, "slopes_of_the_barrier": {"meV_per_%_of_biaxial_strain": {"(1 1 1)": {"PBEsol": -324, "r²SCAN": -325, "RPBE": -297}, "(1 -1 -1), (1 1 -1), (1 -1 1)": {"PBEsol": -37, "r²SCAN": -39, "RPBE": -37}}, "meV_per_%_of_strain_under_uniaxial_stress": {"[1 0 0], [0 1 0], [0 0 1]": {"PBEsol": -32, "r²SCAN": -33, "RPBE": -30}}}, "classical_rates_with_an_assumed_prefactor_of_1e13_per_s": {"at_400_°C": {"log10_of_hops_per_s": {"PBEsol": -5.3, "r²SCAN": -4.6, "RPBE": -3.7}, "factor_at_1_GPa_of_pressure": {"PBEsol": 0.72, "r²SCAN": 0.71, "RPBE": 0.7}, "range_of_the_methods_in_decades": 1.6}}}, "agreement_of_the_methods": "Each of the defect's volumes and slopes has 3 methods. Of the 6 that aren't close to zero, they agree on every sign, and their range is a median 7% of the largest size.", "series_in_PBEsol": {"hydrostatic_pressure": {"volume_change_%": [-1.5, 0.0, 1.5], "pressure_GPa": [6.04, 0.0, -5.57], "lowest_form": {"mean_distance_from_B_to_its_6_nearest_Ir_Å": [2.036, 2.047, 2.058]}, "saddle": {"mean_distance_from_B_to_its_4_nearest_Ir_Å": [1.927, 1.938, 1.949]}, "barrier_eV": [2.555, 2.444, 2.336]}, "biaxial_strain_on_(1 1 1)_unless_another_is_named": {"strain_%": [-2.0, -1.0, 0.0, 1.0, 2.0], "stress_GPa": [-19.63, -9.21, 0.0, 8.11, 15.22], "volume_change_per_unit_strain": 1.49, "lowest_form": {"mean_distance_from_B_to_its_6_nearest_Ir_Å": [2.027, 2.036, 2.047, 2.058, 2.071]}, "saddle": {"plane": ["(1 -1 -1)", "(1 -1 -1)", null, null, null], "mean_distance_from_B_to_its_4_nearest_Ir_Å": [1.923, 1.927, 1.938, null, null]}, "barrier_eV": [2.375, 2.448, 2.444, null, null]}, "uniaxial_stress_along_[1 0 0]_unless_another_is_named": {"strain_%": [-1.0, 0.0, 1.0], "stress_GPa": [-5.1, 0.0, 4.96], "volume_change_per_unit_strain": 0.43, "lowest_form": {"mean_distance_from_B_to_its_6_nearest_Ir_Å": [2.044, 2.047, 2.05]}, "saddle": {"mean_distance_from_B_to_its_4_nearest_Ir_Å": [1.935, 1.938, 1.941]}, "barrier_eV": [2.467, 2.444, 2.404]}}, "run_times": ["PBEsol relaxation and search for lower states of the perfect supercell, in the DFT code (108 atoms): 64 s on 32 vCPUs (AMD EPYC).", "PBEsol relaxation and search for lower states, in the DFT code (109 atoms): 310 s on 32 vCPUs (AMD EPYC).", "PBEsol relaxations and searches for lower states under strain of the perfect supercell, in the DFT code, 4 runs (108 atoms): 132 to 537 s each on 32 vCPUs (AMD EPYC).", "PBEsol relaxations and searches for lower states under strain, in the DFT code, 3 runs (109 atoms): 463 to 735 s each on 32 vCPUs (AMD EPYC).", "PBEsol saddle search, in the DFT code (109 atoms): 329 s on 32 vCPUs (AMD EPYC).", "PBEsol saddle search and search for lower states, in the DFT code (109 atoms): 1,461 s on 32 vCPUs (AMD EPYC).", "PBEsol saddle searches and searches for lower states under strain, in the DFT code, 3 runs (109 atoms): 727 to 4,116 s each on 32 vCPUs (AMD EPYC).", "r²SCAN relaxation and search for lower states of the perfect supercell, in the DFT code (108 atoms): 136 s on 32 vCPUs (AMD EPYC).", "r²SCAN relaxation and search for lower states, in the DFT code (109 atoms): 531 s on 32 vCPUs (AMD EPYC).", "r²SCAN saddle search and search for lower states, in the DFT code (109 atoms): 1,030 s on 32 vCPUs (AMD EPYC).", "RPBE relaxation and search for lower states of the perfect supercell, in the DFT code (108 atoms): 66 s on 32 vCPUs (AMD EPYC).", "RPBE relaxation and search for lower states, in the DFT code (109 atoms): 312 s on 32 vCPUs (AMD EPYC).", "RPBE saddle search and search for lower states, in the DFT code (109 atoms): 523 s on 32 vCPUs (AMD EPYC)."]}